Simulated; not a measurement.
{"formula": "Mg4IrAg3", "space_group": "P4/mmm", "property": "Bader charges", "method": {"name": "r²SCAN, with Bader's analysis of the density", "program": "our DFT code", "known_error": "In our tests on over 100 crystals, our DFT code's and VASP's mean charges of an element differed by 0.01 e in the median, and by about 0.3 e at most, in perchlorates, where our DFT code's match a calculation with all the electrons."}, "notes": ["Sites are numbered by element in the order of the structure's list, and are given only where an element's atoms differ by 0.05 e or more.", "A Bader charge is not an oxidation state: in a salt it's usually smaller, and in an alloy it also counts how the atoms share the space.", "Our own script averages the atoms' charges, and gives any maximum of the density on a bond between two like atoms of a non-metal or metalloid to those atoms.", "Electrons between the atoms, as in an electride, count as an atom's unless the density has a maximum there.", "The values leave out spin–orbit coupling."], "values": {"mean_charges_e": {"Mg": 1.57, "Ir": -2.13, "Ag": -1.39}, "charges_of_unlike_sites_e": {"Ag1": -1.53, "Ag2": -1.32}, "mean_basin_volumes_Å3": {"Mg": 5.8, "Ir": 28.7, "Ag": 28.2}}, "structure": {"cell": {"a": 3.212, "c": 13.252}, "sites": [["Mg", "2g", 0, 0, 0.1083], ["Mg", "2g", 0, 0, 0.3702], ["Ir", "1c", 0.5, 0.5, 0], ["Ag", "1d", 0.5, 0.5, 0.5], ["Ag", "2h", 0.5, 0.5, 0.2389]], "relaxed_in": "r²SCAN", "starting_structure": "a calculated one from the Alexandria database"}, "ground_state": {"method": "r²SCAN", "program": "our DFT code", "energy_above_hull_meV_per_atom": 0, "magnetic_order": "none"}, "run_times": {"this_property": ["Our DFT code, r²SCAN single point with Bader charges (8 atoms, 676 k-points): 22 s on 4 vCPUs (AMD EPYC)."]}}